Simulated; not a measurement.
{"formula": "KNaTe", "space_group": "Pnma", "property": "point defect", "of": {"defect": "interstitial H"}, "method": {"name": "HSE06 supercell at one k-point, with the atoms held where r²SCAN+rVV10 left them after a search in PBEsol, and corrected for its size", "program": "VASP 6.6.1, with our DFT code for the band gap and the permittivities, and pydefect 0.10.1 for the correction", "known_error": "Hydrogen's levels were 0.09 eV from measured ones on average in eight semiconductors."}, "notes": ["Charges from +1 to −1 were calculated, in a supercell of 48 atoms whose images lie 12.5 Å apart. There, at one k-point, VASP relaxed ten defect structures with PBEsol, and then, with r²SCAN+rVV10, the best at each charge that the defect held. A relaxation stops, often at its first step in the second functional, once it is predicted to gain under 4 meV more in the first or 8 meV in the second, and that gain is counted. One that runs out of steps may have up to 50 meV left. The size correction (after Kumagai and Oba) uses a static permittivity of 7.4 to 8.1 by axis.", "Only a few of its possible places were calculated, so a lower one may have been missed. Only the nearest neighbours are listed, so longer bonds may be left out.", "The remaining notes are on the crystal's structure and ground state.", "The gap in r²SCAN+rVV10 is typically 20 to 30% too narrow, by our tests.", "With spin–orbit coupling a gap in r²SCAN+rVV10 is usually too narrow, so it needn't be nearer the real one than the gap without."], "caution": "Some of these results are doubtful; see the notes after them.", "values": {"host_band_gap_eV": 2.89, "stable_charges": [1, -1], "transition_levels": [{"charges": "+1/-1", "above_valence_band_eV": 1.7, "below_conduction_band_eV": 1.2}]}, "structure": {"cell": {"a": 8.491, "b": 5.106, "c": 9.186}, "sites": [["K", "4c", 0.0113, 0.25, 0.1892], ["Na", "4c", 0.1473, 0.25, 0.5747], ["Te", "4c", 0.2767, 0.25, 0.8952]], "relaxed_in": "r²SCAN+rVV10", "starting_structure": "a measured one from the Crystallography Open Database"}, "ground_state": {"method": "r²SCAN+rVV10", "program": "our DFT code", "energy_above_hull_meV_per_atom": 0, "magnetic_order": "none"}, "notes_on_the_results": {"notes": ["VASP then ran HSE06 on three of the defect's structures and on the perfect cell, with the atoms held. Those are the states that were stable in r²SCAN or might become so, and the hybrid hasn't tested any other charge. The valence-band top is the perfect cell's highest level, moved by r²SCAN's step from its k-point to the true top, and the gap of 2.9 eV is HSE06's by our DFT code. These values leave out spin–orbit coupling, which narrows the ground state's gap by 0.20 eV.", "As the Fermi level rises through the gap, the defect's charge goes from +1 to −1. (+1/−1) lies 1.70 eV above the valence-band top and 1.20 eV below the conduction-band bottom. It takes more than one electron at once (negative U), and there the charge 0 lies 0.24 eV higher.", "Counting from the valence-band top, the study from r²SCAN+rVV10's energies, in the same gap, has (+1/−1) at 1.62 eV.", "At a charge of +1, it has 1 Te at 1.71 Å. At a charge of −1, it has 1 Na at 2.09 Å and 3 K at 2.45 to 2.54 Å.", "HSE06 often makes so wide a gap too narrow, by a few tenths of an eV or, in the widest, by over 2 eV, so levels may lie further from one edge or both than is given, and one just inside the true gap may be missed.", "The remaining notes are on the crystal's structure and ground state.", "An estimate puts this formula's other structure higher. It rests on a stored DFT result in our DFT code's r²SCAN, shifted by a fit to the scale of our DFT code's r²SCAN+rVV10. Only the shift depends on a structure that a learned potential relaxed."]}, "run_times": {"this_property": ["Our DFT code, r²SCAN single point, 2 runs (12 atoms): 6 s (24 k-points) and 15 s (90 k-points) on 4 vCPUs (Intel Xeon).", "Our DFT code, r²SCAN single point with band energies (12 atoms, 24 k-points, bands at 54 k-points): 7 s on 16 vCPUs (Intel Xeon).", "Our DFT code, r²SCAN single point with band energies, 2 runs (12 atoms, bands at 4 k-points): 9 s (24 k-points) and 12 s (54 k-points) on 4 vCPUs (Intel Xeon).", "Our DFT code, HSE06 single point (12 atoms, 45 k-points): 58 s on 16 vCPUs (Intel Xeon).", "Our DFT code, r²SCAN DFPT Γ-point phonons, permittivity and Born charges with their ground state (12 atoms, 54 k-points, 360-point k-mesh for the field's response in a reduced basis): 7.0 min on 16 vCPUs (Intel Xeon).", "pydefect, finite-size charge corrections, 12 runs: 2 to 3 s each on 4 vCPUs (AMD EPYC), summing to 25 s.", "Its runs, timed or not, include those on the perfect crystal, and the semilocal search for the defect's structures."]}}